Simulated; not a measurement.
{"property": "XPS core-level shifts at a defect", "host": "crystalline InGaZnO₄, with Ga and Zn ordered in rows", "formula": "InGaZnO4", "space_group": "P2/m", "defect": "Al on a site of Ga next to Hf on a site of In", "symbol": "Al_Ga–Hf_In(+1)", "charge": 1, "series": ["Core-level shifts of Hf in crystalline InGaZnO₄, with Ga and Zn ordered in rows", "Core-level shifts of Al in crystalline InGaZnO₄, with Ga and Zn ordered in rows", "Core-level shifts of the host's atoms around a guest on a site of Ga next to Hf on a site of In in crystalline InGaZnO₄, with Ga and Zn ordered in rows"], "method": "Every value is calculated by DFT, and not measured, in the plane-wave PAW program VASP 6.6.1. The cell has 168 sites, on a lattice from r²SCAN in our DFT code, with one mean-value k-point, a cutoff of 410 eV, a finer grid for the density than usual and the PAW files Al_GW, Ga_d_GW, Hf_sv_GW, In_d, O and Zn. The start is the lowest state of this charge in an earlier search of many sites, shapes and spins, in r²SCAN and HSE06. Its relaxation is in the meta-GGA r²SCAN, as a closed shell. That state's bonds, charges and core levels are used to choose at most three atoms, within 5.5 Å of the defect. On that structure, r²SCAN, the screened hybrid HSE06 and the GGA PBEsol give each one's binding energy as the difference of two total energies (ΔSCF), without and with a whole core hole. Its electron leaves the cell, the valence electrons relax, and the atoms and the other core electrons are held. The hole has no spin, and there is no spin–orbit coupling. Such an energy holds a constant of the PAW file, so only its shift is given, from a reference in the same supercell. Our own code aligns each cell with the perfect one by its far atoms' core levels, and takes out the potential of a charged defect's images, as Kumagai and Oba's point charges (Phys. Rev. B 89, 195205) in the crystal's calculated static permittivity. Bader charges are from critic2, with the smooth valence density summed in the whole density's basins, so they can differ from all-electron ones. The warm-ups start from neutral atoms' density, which in a charged cell draws a harmless warning from VASP's mixer (BRMIX).", "definitions": "A positive shift is to a higher binding energy. It's that between two peaks of one sample, with one Fermi level, in the limit of few defects. A defect that moves the Fermi level also moves all the peaks together, which isn't counted. A charged defect's own potential is counted, with no screening by free carriers or by a nearby defect of the other sign. The initial-state part is from the Kohn–Sham core level in the ground state, and the screening part is the rest, which is negative where the electrons screen the hole better than at the reference. The final state is the one that an SCF with a closed shell reached, and there are no satellites, widths or intensities. Few atoms lie beside a dilute defect, so a shift doesn't show that its peak could be seen. A small v is a vacancy.", "lab_check": "This method missed its lab check, whose mark was a mean miss of 25%. On 36 shifts of a host's atom with one or two known bonds changed, r²SCAN's mean miss was 0.63 eV, or 56% of the measured shifts' mean size (59% in HSE06 and 52% in PBEsol). Of the 34 that were measured at 0.3 eV or more, it gave 33 the right sign and 1 almost no shift, but it gave the smaller shift of Si–H in silicon the wrong sign. All are lines of O, C, Si, Ge or As, so no metal's line was checked, and none was measured at a lone defect in a bulk crystal. They are of the same bond at a surface, at an interface or in a film, where its strain, screening and charge differ. Our shift was too large in 13 of the 14 where our defect was charged (mostly O–H), and too small in 15 of the 22 where it was neutral. On 6 shifts between two forms of a guest, mostly in heavily doped or implanted samples, r²SCAN's mean miss was 2.55 eV (89%), with every sign right. Most of that miss is from two shifts in SiO₂ between forms of opposite charge, which it made about 2.5 times too large.", "known_error": "In our tests in r²SCAN, a cell about twice as large moved 35 shifts at 16 charged defects by a mean 0.02 eV (1.5% of their mean size) and at most 0.08, and 12 shifts at 6 neutral ones by a mean 0.04 eV (6%) and at most 0.15, at a deep defect in silicon. A cutoff of 600 eV with harder PAW files for the light elements moved 20 shifts by a mean 0.01 eV (0.7%). Like atoms' core levels in the perfect cells differ by up to 0.04 eV, and mostly by under 0.01, so a shift of under 0.1 eV means little. Searching 61 defects again, with three times the random moves, found a lower state at 7 of their 183 stable charges (4%).", "notes": ["In our tests on a few gas molecules, this PAW file for Hf, with its frozen core, made Hf 4f shifts from the HfO₂ molecule's line about 0.3 eV (19%) larger than all-electron ΔSCF's in PySCF.", "In our tests on a few gas molecules, the frozen core of this PAW file for Al put two Al 2p shifts a mean 0.15 eV (12%) off all-electron ΔSCF's in PySCF."], "lines": [{"line": "Hf 4f", "atom": "Hf1", "which": "the defect's own Hf", "neighbours_in_r²SCAN": "7 O at 2.07 to 2.34 Å", "Bader_charge_in_r²SCAN_e": 2.66, "against": "the line of Hf_Ga(+1) in the same crystal", "shift_eV": {"r²SCAN": 0.4, "HSE06": 0.37, "PBEsol": 0.36}, "agreement_between_methods": "The three methods agree on the sign. They span 0.04 eV, or 11% of their mean size.", "parts_in_r²SCAN_eV": {"initial_state": 0.47, "screening": -0.07}, "alignment_and_images_included_in_r²SCAN_eV": -0.08, "reference_sites_in_r²SCAN": [{"neighbours": "5 O at 1.95 to 2.18 Å", "Bader_charge_e": 2.54}]}, {"line": "Al 2p", "atom": "Al2", "which": "the defect's own Al", "neighbours_in_r²SCAN": "5 O at 1.81 to 2.00 Å", "Bader_charge_in_r²SCAN_e": 2.5, "against": "the line of Al_Ga(0) in the same crystal", "shift_eV": {"r²SCAN": 0.39, "HSE06": 0.4, "PBEsol": 0.38}, "agreement_between_methods": "The three methods agree on the sign. They span 0.02 eV, or 5% of their mean size.", "parts_in_r²SCAN_eV": {"initial_state": 0.39, "screening": 0.0}, "alignment_and_images_included_in_r²SCAN_eV": 0.26, "reference_sites_in_r²SCAN": [{"neighbours": "5 O at 1.80 to 2.08 Å", "Bader_charge_e": 2.5}]}, {"line": "O 1s", "atom": "O3", "which": "the O whose bonds the defect changes most, or one of several such, which is on or near a site of its own, 1.8 Å from the nearest part of the defect", "neighbours_in_r²SCAN": "1 Al at 1.81 Å, 2 Zn at 2.01 to 2.02 Å and 1 Hf at 2.34 Å", "Bader_charge_in_r²SCAN_e": -1.45, "against": "the line of O on the same kind of site in the perfect crystal", "shift_eV": {"r²SCAN": 0.37, "HSE06": 0.38, "PBEsol": 0.35}, "shift_from_the_mean_line_of_all_its_sites_eV": {"r²SCAN": 0.45, "HSE06": 0.44, "PBEsol": 0.44}, "agreement_between_methods": "The three methods agree on the sign. They span 0.03 eV, or 8% of their mean size.", "parts_in_r²SCAN_eV": {"initial_state": 0.2, "screening": 0.17}, "alignment_and_images_included_in_r²SCAN_eV": 0.26, "reference_sites_in_r²SCAN": [{"is_this_atom's": true, "share": 0.25, "neighbours": "2 Ga at 1.88 to 2.15 Å and 2 Zn at 1.97 to 1.98 Å", "Bader_charge_e": -1.3, "shift_from_the_mean_eV": 0.07}, {"share": 0.25, "neighbours": "2 Ga at 1.89 to 1.90 Å and 2 Zn at 1.99 to 2.34 Å", "Bader_charge_e": -1.3, "shift_from_the_mean_eV": 0.27}, {"share": 0.25, "neighbours": "1 Zn at 1.98 Å and 3 In at 2.15 to 2.17 Å", "Bader_charge_e": -1.28, "shift_from_the_mean_eV": -0.24}, {"share": 0.25, "neighbours": "1 Ga at 1.94 Å and 3 In at 2.21 to 2.23 Å", "Bader_charge_e": -1.3, "shift_from_the_mean_eV": -0.1}]}], "structure_in_r²SCAN": {"shape": "One Hf lies 0.43 Å from a 6-fold site of In, with 7 O at 2.07 to 2.34 Å. One Al lies on a 5-fold site of Ga, with 5 O at 1.81 to 2.00 Å. Those two atoms are 3.24 Å apart. The site of In that holds Hf is of kind 1 of 2, which has 6 O at 2.17 to 2.23 Å in the perfect crystal.", "largest_force_eV_per_Å": 0.03, "triplet_above_the_closed_shell_at_this_structure_and_k_point_eV": 2.64, "nearest_and_most_shifted_atoms": {"columns": "atom, x, y and z (Å from the defect's middle), Bader charge (e), and initial-state shift (eV; Al 2p, Ga 2p, Hf 4f, O 1s and Zn 2p) from its own site in the perfect crystal, or for one of the defect's own atoms from its reference", "rows": ["Hf1 0.814 0.471 1.317 +2.66 +0.47", "Al2 -0.814 -0.470 -1.316 +2.50 +0.39", "O3 0.732 0.426 -1.020 -1.45 +0.20", "O4 -2.353 0.478 -1.507 -1.43 +0.08", "O5 -0.770 -2.278 -1.503 -1.43 +0.07", "O6 -0.902 -0.522 0.594 -1.41 +0.15", "O7 -0.666 -0.387 -3.310 -1.38 +0.68", "O8 2.568 -0.456 0.724 -1.30 +0.26", "O9 0.891 2.456 0.724 -1.30 +0.26", "O10 0.819 -1.273 2.623 -1.31 +0.26", "O11 -0.694 1.348 2.622 -1.31 +0.28", "O12 2.390 1.385 2.761 -1.32 +0.18", "Zn13 -2.448 0.450 -3.857 +1.33 +0.44", "Zn14 -0.840 -2.345 -3.863 +1.33 +0.44", "Zn15 2.523 -0.458 -1.300 +1.34 +0.36", "Zn16 0.862 2.416 -1.304 +1.34 +0.36", "Ga17 0.833 0.481 -3.981 +1.89 +0.59", "O18 2.379 -0.451 -3.493 -1.30 +0.68", "O19 0.795 2.288 -3.499 -1.30 +0.69", "O20 0.822 0.471 -5.826 -1.31 +0.54"]}, "references": {"Al_Ga(0)": "One Al lies on a 5-fold site of Ga, with 5 O at 1.80 to 2.08 Å.", "Hf_Ga(+1)": "One Hf lies on a 5-fold site of Ga, with 5 O at 1.95 to 2.18 Å."}, "primitive_cell_Å": ["6.6346 0.0248 0.0275", "-1.6479 2.8543 0.0000", "1.6985 0.9806 8.6074"], "supercell_matrix": [[-2, -3, 1], [0, 3, -1], [-1, -3, -1]], "nearest_image_Å": 13.2}, "run_times": ["r²SCAN relaxation in VASP, with core levels and a triplet's single point, 3 runs (168 atoms): 1,189 to 3,347 s each on 16 vCPUs (AMD EPYC, Intel Xeon).", "r²SCAN relaxation of the perfect cell in VASP, with core levels (168 atoms): 1,183 s on 16 vCPUs (AMD EPYC).", "r²SCAN single point in VASP, and its Bader charges in critic2, 4 runs (168 atoms): 544 to 2,035 s each on 16 vCPUs (AMD EPYC, Intel Xeon).", "r²SCAN single points without a core hole and with each, in VASP, from a semilocal warm-up, 4 runs (168 atoms): 1,651 to 3,669 s each on 16 vCPUs (AMD EPYC).", "HSE06 single point without a core hole, in VASP, from a semilocal warm-up, 4 runs (168 atoms): 2,836 to 4,202 s each on 16 vCPUs (AMD EPYC).", "HSE06 single point with a core hole, in VASP, from a semilocal warm-up, 9 runs (168 atoms): 2,747 to 4,339 s each on 16 vCPUs (AMD EPYC, Intel Xeon).", "PBEsol single points without a core hole and with each, in VASP, from a semilocal warm-up, 4 runs (168 atoms): 913 to 3,202 s each on 16 vCPUs (AMD EPYC, Intel Xeon).", "PBEsol single point without a core hole, in VASP, from a semilocal warm-up (168 atoms): 293 s on 16 vCPUs (AMD EPYC)."]}